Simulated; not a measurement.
{"formula": "InBr2F", "space_group": "Immm", "property": "orbital make-up of the electronic states", "method": {"name": "r²SCAN+rVV10, with Löwdin's projections of the states", "program": "our DFT code", "known_error": "In our tests on 61 crystals, our DFT code and VASP agreed within 0.05 eV on a centre and 1 point on a share nine times in ten, but another choice of orbitals often changes a share by 10 to 60% of itself, and typically moves a centre by 0.1 eV, or by 0.3 for an early metal's d and 0.7 for a metal's p."}, "notes": ["Our DFT code projects the states on free atoms' orbitals, made orthogonal by Löwdin's method, and our own script averages over energy, so counts and shares are approximate.", "A shell's centre is the mean energy of the middle 80% of its filled states, over all its element's atoms, and its marks are the means around their 10% and 90% points. Its count includes its share of the bonds, so a formally empty shell has one too.", "What a shell has below the lowest energy that is counted, as in the 2s bands of N, O and F, is left out, so its count can be short.", "Energies are from the valence-band top, and states are counted down to −12 eV, or −17 for In 5s. A shell may have gaps between its marks, so its centre is a mean and needn't be a level. Weight in a distant band can pull a mark far out, and the centre too.", "The shares of the highest filled and the lowest empty state are means over any states that are degenerate with them. Those within 0.3 eV can differ, since a flatter band nearby can outweigh that state.", "The rest of the states lies in shells that aren't named, such as most elements' outer s, or in no orbital, as between the atoms.", "These states are calculated without spin–orbit coupling, which would split Br 4p and In 5p.", "The remaining notes are on the crystal's structure and ground state.", "The gap of a halide in r²SCAN+rVV10 is typically 25 to 35% too narrow, by our tests."], "structure": {"cell": {"a": 3.812, "b": 4.205, "c": 12.656}, "sites": [["In", "2a", 0, 0, 0], ["Br", "4j", 0.5, 0, 0.1469], ["F", "2d", 0.5, 0, 0.5]], "relaxed_in": "r²SCAN+rVV10", "starting_structure": "a calculated one from the Alexandria database"}, "values": {"filled_shells": {"In 5s": {"electrons_per_atom": 0.7, "centre_eV": -5.33, "lower_mark_eV": -11.6, "upper_mark_eV": -2.5}, "In 5p": {"electrons_per_atom": 0.8, "centre_eV": -2.66, "lower_mark_eV": -4.5, "upper_mark_eV": -1.0}, "Br 4p": {"electrons_per_atom": 5.3, "centre_eV": -1.23, "lower_mark_eV": -3.1, "upper_mark_eV": -0.3}, "F 2p": {"electrons_per_atom": 5.6, "centre_eV": -3.35, "lower_mark_eV": -5.5, "upper_mark_eV": -1.8}}, "shares_within_0.3_eV_of_the_valence_band_top_percent": {"Br 4p": 97, "F 2p": 1, "the rest": 1}, "shares_within_0.3_eV_of_the_conduction_band_bottom_percent": {"In 5s": 57, "Br 4p": 29, "In 5p": 1, "the rest": 12}, "shares_of_the_highest_filled_state_percent": {"Br 4p": 100}, "shares_of_the_lowest_empty_state_percent": {"In 5s": 60, "Br 4p": 28, "the rest": 12}}, "ground_state": {"method": "r²SCAN+rVV10", "program": "our DFT code", "energy_above_hull_meV_per_atom": 8, "magnetic_order": "none"}, "run_times": {"this_property": ["Our DFT code, r²SCAN+rVV10 single point with density of states (4 atoms, 7×7×7 k-mesh, 15×15×15 k-mesh for the density of states): 10 s on 16 vCPUs (Intel Xeon)."]}}